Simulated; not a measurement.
{"formula": "ScCr4Al8", "space_group": "I4/mmm", "property": "orbital make-up of the electronic states", "method": {"name": "r²SCAN, with Löwdin's projections of the states", "program": "our DFT code", "known_error": "In our tests on 61 crystals, our DFT code and VASP agreed within 0.05 eV on a centre and 1 point on a share nine times in ten, but another choice of orbitals often changes a share by 10 to 60% of itself, and typically moves a centre by 0.1 eV, or by 0.3 for an early metal's d and 0.7 for a metal's p."}, "notes": ["Our DFT code projects the states on free atoms' orbitals, made orthogonal by Löwdin's method, and our own script averages over energy, so counts and shares are approximate.", "A shell's centre is the mean energy of the middle 80% of its filled states, over all its element's atoms, and its marks are the means around their 10% and 90% points. Its count includes its share of the bonds, so a formally empty shell has one too.", "Energies are from the Fermi level, and states are counted down to −17 eV. A shell may have gaps between its marks, so its centre is a mean and needn't be a level. Weight in a distant band can pull a mark far out, and the centre too.", "Densities of states are of both spins, and are converged to about 5%, except beside narrow peaks and in dips. Those at the Fermi level are averaged over about 0.1 eV, so beside a steep edge they take in its tail.", "The rest of the states lies in shells that aren't named, such as most elements' outer s, or in no orbital, as between the atoms. Most metals' empty p shells aren't projected on, so their neighbours' counts and shares take in part of that weight.", "The d shell of Sc is wide enough to take in part of the neighbours' states, so its weight in the filled states and at the Fermi level can be too high.", "The remaining notes are on the crystal's structure and ground state.", "r²SCAN puts the magnetic metals Cr, Fe and Co too low in energy beside many of their compounds, so one that has been made can seem unstable, most of all where that element is among its competing phases.", "r²SCAN can give a metal moments that are too large, or that the real one lacks, and can choose the wrong order."], "structure": {"cell": {"a": 8.918, "c": 5.155}, "sites": [["Sc", "2a", 0, 0, 0], ["Cr", "8f", 0.25, 0.25, 0.25], ["Al", "8i", 0.3458, 0, 0], ["Al", "8j", 0.2773, 0.5, 0]], "relaxed_in": "r²SCAN", "starting_structure": "a guess, made by putting other elements into another crystal's structure, and relaxing or resizing it with learned potentials"}, "values": {"filled_shells": {"Sc 3d": {"electrons_per_atom": 1.8, "centre_eV": -1.87, "lower_mark_eV": -5.0, "upper_mark_eV": -0.4}, "Cr 3d": {"electrons_per_atom": 5.2, "centre_eV": -2.47, "lower_mark_eV": -4.4, "upper_mark_eV": -1.0}, "Al 3p": {"electrons_per_atom": 2.3, "centre_eV": -3.7, "lower_mark_eV": -7.7, "upper_mark_eV": -1.0}}, "states_at_the_fermi_level_per_eV_per_atom": 0.32, "mean_states_per_eV_per_atom_in_ranges_from_the_fermi_level": {"−1.5 to 0 eV": 0.41, "−0.3 to 0 eV": 0.26, "0 to 0.3 eV": 0.29, "0 to 1.5 eV": 0.71}, "shares_at_the_fermi_level_percent": {"Cr 3d": 43, "Al 3p": 30, "Sc 3d": 15, "the rest": 12}, "states_at_the_fermi_level_per_eV_per_atom_of_its_element": {"Sc 3d": 0.62, "Cr 3d": 0.45, "Al 3p": 0.16}}, "ground_state": {"method": "r²SCAN", "program": "our DFT code", "energy_above_hull_meV_per_atom": 39, "magnetic_order": "antiferromagnetic"}, "notes_on_the_results": {"notes": ["Within 1.5 eV of the Fermi level the density of states, per eV and atom and averaged over about 0.1 eV, is highest (1.13) at +1.15 eV. Within 1.5 eV of the Fermi level it is lowest (0.24) at −0.20 eV."]}, "run_times": {"this_property": ["Our DFT code, r²SCAN single point with density of states (26 atoms, 112 k-points, 832-point k-mesh for the density of states, spin-polarised): 51 s on 16 vCPUs (AMD EPYC)."]}}